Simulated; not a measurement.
{"formula": "KF·2H2O", "space_group": "Pmc2_1", "property": "surface energy and band edges", "of": {"face": "(1 1 0)", "termination": "H, with 2 O at 0.95 Å beneath it as cut"}, "method": {"name": "r²SCAN+rVV10 on a slab, with HSE06 for the band edges that are marked so", "program": "dft", "known_error": "In our tests on ten faces, ionisation energies were on average 0.4 eV off in HSE06 and 0.8 in r²SCAN, and up to 1.1 and 1.7 too low (MgO), and seven faces' affinities 0.3 and 0.4 eV off on average, and up to 0.9 and 1.2; the surface energy is untested."}, "notes": ["The band edges are the crystal's own, and leave out the face's states in the gap.", "Layers, chains or molecules can stay where the learned potential left them, with forces under the limit, so the outer atoms' moves are unsure.", "The cut isn't flat, but goes round some atoms.", "The slab is bare and stoichiometric. A learned potential (PET-OMat) chose its cut and starting positions, from which r²SCAN+rVV10 relaxed it, with its middle held. A reconstruction may have been missed.", "The remaining notes are on the crystal's structure and ground state.", "The gap in r²SCAN+rVV10 is typically 20 to 30% too narrow, by our tests."], "structure": {"cell": {"a": 4.054, "b": 5.099, "c": 8.654}, "sites": [["K", "2a", 0, 0.1093, 0], ["O", "2a", 0, 0.3009, 0.2903], ["O", "2b", 0.5, 0.2068, 0.6048], ["H", "2b", 0.5, 0.2739, 0.7106], ["H", "2b", 0.5, 0.3621, 0.5386], ["H", "4c", 0.1906, 0.4054, 0.3228], ["F", "2b", 0.5, 0.4028, 0.893]], "relaxed_in": "r²SCAN+rVV10", "starting_structure": "a calculated one from the Materials Project", "slab": {"atoms": 96, "thickness_A": 19.0, "surface_cell": {"a": 6.51, "b": 8.65, "gamma": 90.0}}}, "values": {"surface_energy_J_per_m2": 0.26, "ionisation_energy_eV": 6.63, "electron_affinity_eV": 0.77, "ionisation_energy_hse06_eV": 7.6, "electron_affinity_hse06_eV": 0.33, "gap_at_face_eV": 5.72, "filled_surface_states_above_valence_top_eV": 0.14, "tensile_surface_stress_averaged_over_directions_N_per_m": 0.2, "outer_atoms_move_out_from_slab_middle_A": {"H": 0.12}}, "ground_state": {"method": "r²SCAN+rVV10", "program": "dft", "energy_above_hull_meV_per_atom": 0, "magnetic_order": "none"}, "notes_on_the_results": {"notes": ["The cut breaks 3.5 K–F (2.68 Å) and 3.5 K–O (2.74 Å) bonds per nm², besides 3.5 H–F (1.70 Å) contacts, for the two new faces together."]}, "run_times": {"this_property": ["The learned potential PET-OMat, first guess at the structure, which DFT may not use (16 atoms): 10 s on 4 vCPUs (AMD EPYC).", "The learned potential PET-OMat, screening and relaxations of candidate slabs, 3 runs (at most 128 atoms): from 3.2 min (1 face) to 9.7 min (12 faces) on 16 vCPUs, summing to 18 min.", "r²SCAN+rVV10 relaxation in a fixed cell, 7 runs (cell with vacuum): from 20 s (48 atoms, 8 k-points, 7 steps) to 76 s (48 atoms, 8 k-points, 13 steps) on 16 vCPUs, summing to 4.4 min.", "r²SCAN+rVV10 single point, 10 runs (cell with vacuum): from 10 s (48 atoms, 15 k-points) to 45 s (80 atoms, 12 k-points) on 16 vCPUs, summing to 3.6 min.", "r²SCAN+rVV10 single point, 4 runs: from 8 s (16 atoms, 75 k-points) to 37 s (48 atoms, 6 k-points, cell with vacuum) on 4 vCPUs (Intel Xeon), summing to 64 s.", "r²SCAN+rVV10 single point with band energies, 3 runs (cell with vacuum): from 46 s (64 atoms, 15 k-points, bands at 26 k-points) to 73 s (80 atoms, 12 k-points, bands at 29 k-points) on 16 vCPUs (AMD EPYC), summing to 2.8 min.", "r²SCAN+rVV10 single point with band energies, 2 runs (16 atoms, bands at 1 k-point): 13 s (40 k-points) and 14 s (32 k-points) on 4 vCPUs (Intel Xeon).", "HSE06 single point (16 atoms, 32 k-points): 9 s on 16 vCPUs (AMD EPYC).", "HSE06 single point, 3 runs (cell with vacuum): from 33 s to 42 s (both of those: 48 atoms, 6 k-points) on 16 vCPUs (AMD EPYC), summing to 1.9 min.", "Together these used 8.2 vCPU-hours.", "These runs were for 4 cuts of its faces together."]}}